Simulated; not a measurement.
{"series": "Core levels of the products of the adsorption of SiH2I2 on Ge(100)", "what_changes": "how the surface is ended", "about": "These values are gathered from the members' own records, and the series may have further members that aren't given here. A pair of members is compared in the methods that have both. The methods disagree on it if two put it in opposite orders, each by more than any stated margin, and it's otherwise too close to tell if one is within that margin. Signs are counted likewise. A percentage is null where the mean size is within the margin. Agreement between methods doesn't show that they're right.", "quantities": [{"quantity": "Si 2p3/2 binding energy from the clean face's vacuum level, in eV", "methods_and_checks": ["Plane-wave PAW DFT in VASP 6.6.1, as the difference of total energies with and without a core hole, corrected on a surface for the hole's periodic images. Each functional takes the same structure, which r²SCAN+rVV10 in our DFT code relaxed, mostly from a learned potential's proposal. Each element's binding energies are tied to one measured line, so the functionals' agreement on their size shows little, and it's their changes between members that test them. The runs have a frozen core, and on our test molecules r²SCAN's 2p shifts of Al, Si, P and S were on average 6 to 7% larger than all-electron PySCF's, by up to 0.6 eV, and some metals' were off by as large a share or more. A small shift whose initial- and final-state parts nearly cancel can be off by a larger one. A member with unlike atoms of an element gives the sort that its note names. Unless the quantity names an element, that atom can be of another element from one member to the next, as the one that binds comes first. Outside metals each face has its own zero, its vacuum level, so a change of binding energy between faces includes that of their potentials, and spectra wouldn't show it as it stands. Members can differ in their site and coverage, and their own records have the known errors."], "members": [{"member": "bare Ge(100), with buckled dimers (p(2×2))", "note": "2p3/2 of Si in H2ISi, bonded to 2 H and I, and to Ge of the surface; its own record has a doubt; its sort is unchecked against measurements. Its energy was slow to settle, probably as electrons drifted into a level that the hole pulls down, so every functional's value may include some or all of that transfer.", "r²SCAN": 105.61, "HSE06": 105.66, "PBEsol": 105.51}, {"member": "Ge(100)-(2×1), with one OH and one H on each dimer, and every OH on the same side of the row", "note": "2p3/2 of Si in HISi, bonded to H and I, and to 2 O of the surface; its sort is unchecked against measurements", "r²SCAN": 106.84, "HSE06": 106.93, "PBEsol": 106.66}], "agreement": {"margin": 0.1, "all methods": {"on_each_member's_sign": {"agree": 2, "disagree": 0}, "on_each_pair's_order": {"agree": 1, "disagree": 0}}, "HSE06 against r²SCAN": {"on_each_member's_sign": {"agree": 2, "disagree": 0}, "on_each_pair's_order": {"agree": 1, "disagree": 0}, "mean_difference": 0.07, "mean_absolute_difference_as_percent_of_the_mean_size": 0.1, "mean_absolute_difference_in_changes_between_members_as_percent_of_their_mean_size": 3.3}, "PBEsol against r²SCAN": {"on_each_member's_sign": {"agree": 2, "disagree": 0}, "on_each_pair's_order": {"agree": 1, "disagree": 0}, "mean_difference": -0.14, "mean_absolute_difference_as_percent_of_the_mean_size": 0.1, "mean_absolute_difference_in_changes_between_members_as_percent_of_their_mean_size": 6.5}}}, {"quantity": "shift from free SiH2I2's Si bonded to 2 H and 2 I, in eV", "methods_and_checks": ["Plane-wave PAW DFT in VASP 6.6.1, as the difference of total energies with and without a core hole, corrected on a surface for the hole's periodic images. Each functional takes the same structure, which r²SCAN+rVV10 in our DFT code relaxed, mostly from a learned potential's proposal. Each element's binding energies are tied to one measured line, so the functionals' agreement on their size shows little, and it's their changes between members that test them. The runs have a frozen core, and on our test molecules r²SCAN's 2p shifts of Al, Si, P and S were on average 6 to 7% larger than all-electron PySCF's, by up to 0.6 eV, and some metals' were off by as large a share or more. A small shift whose initial- and final-state parts nearly cancel can be off by a larger one. A member with unlike atoms of an element gives the sort that its note names. Unless the quantity names an element, that atom can be of another element from one member to the next, as the one that binds comes first. Outside metals each face has its own zero, its vacuum level, so a change of binding energy between faces includes that of their potentials, and spectra wouldn't show it as it stands. Members can differ in their site and coverage, and their own records have the known errors."], "members": [{"member": "bare Ge(100), with buckled dimers (p(2×2))", "note": "2p3/2 of Si in H2ISi, bonded to 2 H and I, and to Ge of the surface; counted from free SiH2I2's Si bonded to 2 H and 2 I; its own record has a doubt; its sort is unchecked against measurements. Its energy was slow to settle, probably as electrons drifted into a level that the hole pulls down, so every functional's value may include some or all of that transfer.", "r²SCAN": -2.41, "HSE06": -2.41, "PBEsol": -2.46}, {"member": "Ge(100)-(2×1), with one OH and one H on each dimer, and every OH on the same side of the row", "note": "2p3/2 of Si in HISi, bonded to H and I, and to 2 O of the surface; counted from free SiH2I2's Si bonded to 2 H and 2 I; its sort is unchecked against measurements", "r²SCAN": -1.19, "HSE06": -1.14, "PBEsol": -1.3}], "agreement": {"margin": 0.1, "all methods": {"on_each_member's_sign": {"agree": 2, "disagree": 0}, "on_each_pair's_order": {"agree": 1, "disagree": 0}}, "HSE06 against r²SCAN": {"on_each_member's_sign": {"agree": 2, "disagree": 0}, "on_each_pair's_order": {"agree": 1, "disagree": 0}, "mean_difference": 0.025, "mean_absolute_difference_as_percent_of_the_mean_size": 1.4, "mean_absolute_difference_in_changes_between_members_as_percent_of_their_mean_size": 4.1}, "PBEsol against r²SCAN": {"on_each_member's_sign": {"agree": 2, "disagree": 0}, "on_each_pair's_order": {"agree": 1, "disagree": 0}, "mean_difference": -0.08, "mean_absolute_difference_as_percent_of_the_mean_size": 4.4, "mean_absolute_difference_in_changes_between_members_as_percent_of_their_mean_size": 4.9}}}, {"quantity": "I 3d5/2 binding energy from the clean face's vacuum level, in eV", "methods_and_checks": ["Plane-wave PAW DFT in VASP 6.6.1, as the difference of total energies with and without a core hole, corrected on a surface for the hole's periodic images. Each functional takes the same structure, which r²SCAN+rVV10 in our DFT code relaxed, mostly from a learned potential's proposal. Each element's binding energies are tied to one measured line, so the functionals' agreement on their size shows little, and it's their changes between members that test them. The runs have a frozen core, and on our test molecules r²SCAN's 2p shifts of Al, Si, P and S were on average 6 to 7% larger than all-electron PySCF's, by up to 0.6 eV, and some metals' were off by as large a share or more. A small shift whose initial- and final-state parts nearly cancel can be off by a larger one. A member with unlike atoms of an element gives the sort that its note names. Unless the quantity names an element, that atom can be of another element from one member to the next, as the one that binds comes first. Outside metals each face has its own zero, its vacuum level, so a change of binding energy between faces includes that of their potentials, and spectra wouldn't show it as it stands. Members can differ in their site and coverage, and their own records have the known errors."], "members": [{"member": "bare Ge(100), with buckled dimers (p(2×2))", "note": "3d5/2 of I in H2ISi, bonded to Si, and to Ge of the surface; its sort is unchecked against measurements", "r²SCAN": 625.34, "HSE06": 625.3, "PBEsol": 625.24}, {"member": "Ge(100)-(2×1), with one OH and one H on each dimer, and every OH on the same side of the row", "note": "3d5/2 of I, bonded to Ge of the surface; its sort is unchecked against measurements", "r²SCAN": 624.37, "HSE06": 624.39, "PBEsol": 624.32}], "agreement": {"margin": 0.1, "all methods": {"on_each_member's_sign": {"agree": 2, "disagree": 0}, "on_each_pair's_order": {"agree": 1, "disagree": 0}}, "HSE06 against r²SCAN": {"on_each_member's_sign": {"agree": 2, "disagree": 0}, "on_each_pair's_order": {"agree": 1, "disagree": 0}, "mean_difference": -0.01, "mean_absolute_difference_as_percent_of_the_mean_size": 0.0, "mean_absolute_difference_in_changes_between_members_as_percent_of_their_mean_size": 6.2}, "PBEsol against r²SCAN": {"on_each_member's_sign": {"agree": 2, "disagree": 0}, "on_each_pair's_order": {"agree": 1, "disagree": 0}, "mean_difference": -0.075, "mean_absolute_difference_as_percent_of_the_mean_size": 0.0, "mean_absolute_difference_in_changes_between_members_as_percent_of_their_mean_size": 5.2}}}, {"quantity": "shift from free SiH2I2's I bonded to Si, in eV", "methods_and_checks": ["Plane-wave PAW DFT in VASP 6.6.1, as the difference of total energies with and without a core hole, corrected on a surface for the hole's periodic images. Each functional takes the same structure, which r²SCAN+rVV10 in our DFT code relaxed, mostly from a learned potential's proposal. Each element's binding energies are tied to one measured line, so the functionals' agreement on their size shows little, and it's their changes between members that test them. The runs have a frozen core, and on our test molecules r²SCAN's 2p shifts of Al, Si, P and S were on average 6 to 7% larger than all-electron PySCF's, by up to 0.6 eV, and some metals' were off by as large a share or more. A small shift whose initial- and final-state parts nearly cancel can be off by a larger one. A member with unlike atoms of an element gives the sort that its note names. Unless the quantity names an element, that atom can be of another element from one member to the next, as the one that binds comes first. Outside metals each face has its own zero, its vacuum level, so a change of binding energy between faces includes that of their potentials, and spectra wouldn't show it as it stands. Members can differ in their site and coverage, and their own records have the known errors."], "members": [{"member": "bare Ge(100), with buckled dimers (p(2×2))", "note": "3d5/2 of I in H2ISi, bonded to Si, and to Ge of the surface; counted from free SiH2I2's I bonded to Si; its sort is unchecked against measurements", "r²SCAN": -1.3, "HSE06": -1.34, "PBEsol": -1.41}, {"member": "Ge(100)-(2×1), with one OH and one H on each dimer, and every OH on the same side of the row", "note": "3d5/2 of I, bonded to Ge of the surface; counted from free SiH2I2's I bonded to Si; its sort is unchecked against measurements", "r²SCAN": -2.27, "HSE06": -2.25, "PBEsol": -2.33}], "agreement": {"margin": 0.1, "all methods": {"on_each_member's_sign": {"agree": 2, "disagree": 0}, "on_each_pair's_order": {"agree": 1, "disagree": 0}}, "HSE06 against r²SCAN": {"on_each_member's_sign": {"agree": 2, "disagree": 0}, "on_each_pair's_order": {"agree": 1, "disagree": 0}, "mean_difference": -0.01, "mean_absolute_difference_as_percent_of_the_mean_size": 1.7, "mean_absolute_difference_in_changes_between_members_as_percent_of_their_mean_size": 6.2}, "PBEsol against r²SCAN": {"on_each_member's_sign": {"agree": 2, "disagree": 0}, "on_each_pair's_order": {"agree": 1, "disagree": 0}, "mean_difference": -0.085, "mean_absolute_difference_as_percent_of_the_mean_size": 4.8, "mean_absolute_difference_in_changes_between_members_as_percent_of_their_mean_size": 5.2}}}, {"quantity": "shift from the substrate's own line, of a surface atom that the species has changed, in eV", "methods_and_checks": ["Plane-wave PAW DFT in VASP 6.6.1, as the difference of total energies with and without a core hole, corrected on a surface for the hole's periodic images. Each functional takes the same structure, which r²SCAN+rVV10 in our DFT code relaxed, mostly from a learned potential's proposal. Each element's binding energies are tied to one measured line, so the functionals' agreement on their size shows little, and it's their changes between members that test them. The runs have a frozen core, and on our test molecules r²SCAN's 2p shifts of Al, Si, P and S were on average 6 to 7% larger than all-electron PySCF's, by up to 0.6 eV, and some metals' were off by as large a share or more. A small shift whose initial- and final-state parts nearly cancel can be off by a larger one. A member with unlike atoms of an element gives the sort that its note names. Unless the quantity names an element, that atom can be of another element from one member to the next, as the one that binds comes first. Outside metals each face has its own zero, its vacuum level, so a change of binding energy between faces includes that of their potentials, and spectra wouldn't show it as it stands. Members can differ in their site and coverage, and their own records have the known errors."], "members": [{"member": "bare Ge(100), with buckled dimers (p(2×2))", "note": "3d5/2 of surface Ge bonded to 3 Ge, and to Si of the species; its sort is unchecked against measurements", "r²SCAN": 0.19, "HSE06": 0.22, "PBEsol": 0.17}, {"member": "Ge(100)-(2×1), with one OH and one H on each dimer, and every OH on the same side of the row", "note": "3d5/2 of surface Ge bonded to 3 Ge, and to I of the species; its sort is unchecked against measurements", "r²SCAN": 0.49, "HSE06": 0.51, "PBEsol": 0.44}], "agreement": {"margin": 0.1, "all methods": {"on_each_member's_sign": {"agree": 2, "disagree": 0}, "on_each_pair's_order": {"agree": 1, "disagree": 0}}, "HSE06 against r²SCAN": {"on_each_member's_sign": {"agree": 2, "disagree": 0}, "on_each_pair's_order": {"agree": 1, "disagree": 0}, "mean_difference": 0.025, "mean_absolute_difference_as_percent_of_the_mean_size": 7.4, "mean_absolute_difference_in_changes_between_members_as_percent_of_their_mean_size": 3.3}, "PBEsol against r²SCAN": {"on_each_member's_sign": {"agree": 2, "disagree": 0}, "on_each_pair's_order": {"agree": 1, "disagree": 0}, "mean_difference": -0.035, "mean_absolute_difference_as_percent_of_the_mean_size": 10.3, "mean_absolute_difference_in_changes_between_members_as_percent_of_their_mean_size": 10.0}}}]}